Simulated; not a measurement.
{"formula": "NdTl", "space_group": "Pm-3m", "property": "phonon spectrum", "method": {"name": "harmonic phonons by finite displacements in r²SCAN", "program": "Our DFT code for the forces and phonopy 4.13 for the interpolation, with our own scripts for the force constants and sums", "known_error": "In our tests on crystals that r²SCAN makes metals without moments, the entropy at 298 K was typically 2% from the measured one and at worst 13% too low (13 crystals), the highest optical frequency at Γ, without any longitudinal shift, typically 4% and at worst 14% (14), and the zone's boundary wasn't tested."}, "notes": ["The force constants are from frozen waves at 6 distinct wavevectors, on a superlattice that is at least 13 Å across.", "The electrons are smeared by 0.15 eV, which weakens any anomaly that comes from the Fermi surface.", "The sums over the modes are given whether or not the crystal survives to each temperature, and leave out anharmonicity, thermal expansion and the electrons' part.", "The sums also lack the part of the 4f electrons that are held in the core.", "The k-points can move a metal's low modes far: in our tests a denser mesh raised one by half in one metal, and made a large imaginary one real in another.", "An instability that the Fermi surface causes between the calculated wavevectors could be missed, as could a weak one to a uniform strain.", "The Debye temperature is that of a Debye spectrum with the same mean frequency, and can lie far from the usual one, which rests on the sound waves.", "The dispersion's lines are in the reciprocal axes of the conventional cell, and run from Γ up to the wave that doubles the primitive cell. A point with * is interpolated, which is least sure for the lowest branches, and can make a real mode imaginary.", "The vibrations are calculated without spin–orbit coupling, which can shift them with such heavy atoms.", "Our tests of these vibrations against measurement had no crystal with a partly filled 4f shell in the core.", "The remaining notes are on the crystal's structure and ground state.", "Nd is calculated as trivalent, with its 4f electrons held in the core, so their moment and levels are left out. Its PAW file is pslibrary's, regenerated with an added f projector that was set by agreement with VASP.", "The ground state's values with spin–orbit coupling are our DFT code's without it, plus the changes that VASP finds in r²SCAN, since our DFT code can't add it with our PAW files that hold 4f electrons in the core."], "structure": {"cell": {"a": 3.886}, "sites": [["Nd", "1a", 0, 0, 0], ["Tl", "1b", 0.5, 0.5, 0.5]], "relaxed_in": "r²SCAN", "starting_structure": "a measured one from the Crystallography Open Database"}, "values": {"has_imaginary_modes": false, "highest_frequency_cm-1": 136, "optical_frequencies_at_gamma_cm-1": [77, 77, 77], "frequencies_at_zone_boundary_cm-1": {"M": [33, 33, 50, 57, 136, 136], "X": [52, 52, 70, 70, 79, 115], "R": [81, 81, 81, 109, 109, 109]}, "dispersion_cm-1": {"(ζ, 0, 0)": {"ζ = 0": [0, 0, 0, 77, 77, 77], "ζ = 1/8*": [20, 20, 25, 76, 76, 84], "ζ = 1/4*": [37, 37, 49, 74, 74, 99], "ζ = 3/8*": [48, 48, 70, 72, 72, 111], "ζ = 1/2": [52, 52, 70, 70, 79, 115]}, "(ζ, ζ, 0)": {"ζ = 0": [0, 0, 0, 77, 77, 77], "ζ = 1/8*": [10, 27, 43, 75, 78, 89], "ζ = 1/4": [19, 44, 66, 69, 92, 112], "ζ = 3/8*": [29, 49, 52, 59, 124, 130], "ζ = 1/2": [33, 33, 50, 57, 136, 136]}, "(ζ, ζ, ζ)": {"ζ = 0": [0, 0, 0, 77, 77, 77], "ζ = 1/8*": [21, 21, 55, 71, 88, 88], "ζ = 1/4*": [38, 38, 51, 102, 105, 105], "ζ = 3/8*": [53, 64, 64, 112, 112, 119], "ζ = 1/2": [81, 81, 81, 109, 109, 109]}}, "density_of_states": {"bin_width_cm-1": 10, "percent_of_modes": [0, 1, 4, 11, 14, 14, 8, 10, 6, 5, 6, 9, 10, 2]}, "mean_frequency_cm-1": 73, "mean_frequency_by_element_cm-1": {"Nd": 86, "Tl": 60}, "debye_temperature_of_the_mean_frequency_K": 140, "widest_gap_cm-1": 0, "zero_point_energy_meV_per_atom": 13.6, "vibrational_free_energy_meV_per_atom": {"50 K": 11, "100 K": 0, "200 K": -38, "298 K": -88, "600 K": -287, "1000 K": -610}, "vibrational_entropy_J_per_K_mol_atoms": {"50 K": 13.7, "100 K": 27.7, "200 K": 44.1, "298 K": 53.8, "600 K": 71.2, "1000 K": 83.9}, "isochoric_heat_capacity_J_per_K_mol_atoms": {"50 K": 17.3, "100 K": 22.5, "200 K": 24.3, "298 K": 24.6, "600 K": 24.9, "1000 K": 24.9}, "isochoric_specific_heat_at_298_K_J_per_g_K": 0.141, "mean_on_site_force_constant_N_per_m": {"Nd": 72, "Tl": 53}, "rms_displacement_along_one_axis_at_298_K_Å": {"Nd": 0.122, "Tl": 0.136}, "rms_displacement_along_one_axis_at_0_K_Å": {"Nd": 0.041, "Tl": 0.041}}, "ground_state": {"method": "r²SCAN", "program": "our DFT code", "energy_above_hull_meV_per_atom": 0, "magnetic_order_without_4f_moments": "none"}, "notes_on_the_results": {"notes": ["The zone's boundary is listed only where a wave doubles the cell. The softest mode there has 72% of its kinetic energy on Tl and 28% on Nd. Tl moves furthest.", "The spectrum has no gap wider than 6 cm⁻¹."]}, "run_times": {"this_property": ["Our DFT code, r²SCAN single point (2 atoms, 4,000 k-points): 11 s on 4 vCPUs (Intel Xeon).", "Our DFT code, r²SCAN single point, 7 runs: from 24 s (2 atoms, 4,000 k-points) to 2.9 min (8 atoms, 1,000 k-points) on 16 vCPUs (Intel Xeon), summing to 10 min.", "phonopy, phonon spectrum and thermal properties from given force constants (2 atoms): 1 s on 4 vCPUs (AMD EPYC).", "phonopy, phonon density of states from given force constants (2 atoms): 1 s on 4 vCPUs (AMD EPYC).", "phonopy, phonon dispersion from given force constants (2 atoms): 1 s on 4 vCPUs (AMD EPYC).", "Together these used 2.7 vCPU-hours."]}}